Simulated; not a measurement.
{"formula": "MnIn2F5", "space_group": "Pbcn", "property": "band gap", "method": {"name": "HSE06, without phonons or spin–orbit coupling", "program": "dft", "known_error": "We have no test on such magnets, and in our tests on 44 magnetic insulators of 3d metals HSE06 missed the measured gap by 0.7 eV on average."}, "notes": ["Whether the gap is direct is judged in the zone of the magnetic cell, which is twice as large as the crystal's primitive cell and folds its bands.", "HSE06 can hold up moments and open a false gap in a compound that is really a metal, as many with one d electron or a mixed valence are.", "HSE06 with spin–orbit coupling isn't set up here for magnets.", "Spin–orbit coupling, which is left out, may change this gap.", "The remaining notes are on the crystal's structure and ground state.", "r²SCAN+U can choose the wrong magnetic order, or give one to a crystal that really has none."], "caution": "The crystal's structure or ground state is in some doubt; see the notes after the results.", "values": {"band_gap_eV": 0.44, "gap_type": "indirect", "least_direct_gap_eV": 0.5, "band_gap_with_spin_orbit_eV": null, "sizes_of_the_largest_moments_within_atomic_spheres_μB": {"Mn": 4.27}}, "structure": {"cell": {"a": 8.068, "b": 11.446, "c": 5.906}, "sites": [["Mn", "4c", 0, 0.0625, 0.25], ["In", "8d", 0.112, 0.3478, 0.5504], ["F", "4c", 0, 0.4327, 0.25], ["F", "8d", 0.1448, 0.0576, 0.9462], ["F", "8d", 0.1687, 0.1983, 0.3249]], "relaxed_in": "r²SCAN+U (U = 1.7 eV on Mn)", "starting_structure": "a calculated one from the Alexandria database"}, "ground_state": {"method": "r²SCAN+U", "program": "dft", "energy_above_hull_meV_per_atom": 130, "band_gap_eV": 0.0, "magnetic_order": "antiferromagnetic", "kind_of_order_is_decided_in_this_method": false}, "notes_on_the_results": {"notes": ["The remaining notes are on the crystal's structure and ground state.", "The magnetic order is undecided, since the lowest states are too close to rank with confidence.", "The ground state's Fermi level lies about 0.4 eV above a gap of about 2.0 eV, with 8 electrons between them for every 64 atoms, and about 1.0 eV below a gap of about 0.4 eV, with 8 holes between them for every 64 atoms.", "The crystal comes out as a metal with its U, which suits insulators: a U favours moments, and an order of charges or orbitals that would open a gap can be missed."]}, "run_times": {"this_property": ["HSE06 single point with band energies, 3 runs (64 atoms, 4 k-points, spin-polarised): from 3.0 min (bands at 3 k-points) to 5.6 min (bands at 7 k-points) on 32 vCPUs (Intel Xeon), summing to 12 min.", "PBEsol+U single point, 2 runs (64 atoms, 4 k-points, spin-polarised): 34 to 35 s each on 4 vCPUs (Intel Xeon).", "PBEsol+U search for the lowest filling of the orbitals (64 atoms, 4 k-points, spin-polarised, light settings): 2.1 min on 4 vCPUs (Intel Xeon).", "Together these used 6.5 vCPU-hours."]}}